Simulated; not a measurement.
{"formula": "Sb6O13", "space_group": "P2_1/m", "property": "refractive index and optical absorption", "method": {"name": "r²SCAN by independent particles, moved to HSE06's gap, without excitons, local fields, phonons or spin–orbit coupling", "program": "dft", "known_error": "In our tests on 54 crystals with direct gaps over 1.2 eV, it missed the refractive index measured below the gap by 3% on average, while Abbe numbers were about a quarter too high, and absorption near the edge was often only half the measured."}, "notes": ["If p, d or f levels of Sb form a band edge, spin–orbit coupling mixes them, which can brighten a weak or forbidden transition, though not one that parity forbids, and can shrink the spread between polarisations.", "The onsets share the error of HSE06's gap. In our tests on 31 oxides and halides of Zn, Cd, Ga, In, Ge, Sn or Sb, HSE06's gap was nearly always narrower than the measured one, by 0.55 eV on average.", "The remaining notes are on the crystal's structure and ground state.", "The gap in r²SCAN is typically 20 to 30% too narrow, by our tests."], "values": {"refractive_index_at_long_wavelengths": 2.01, "electronic_permittivity": 4.06, "refractive_index_at_589_nm": 2.08, "refractive_index_at_589_nm_by_polarisation": {"at 18° from a": 2.04, "at 17° from c": 2.08, "along b": 2.1}, "birefringence_at_long_wavelengths": 0.046, "birefringence_at_589_nm": 0.055, "abbe_number": 22, "onset_of_direct_absorption_at_1_per_μm_eV": 3.8, "onset_above_band_gap_eV": 0.94, "onset_of_direct_absorption_at_10_per_μm_eV": 4.17, "direct_absorption_at_589_nm_per_μm": 0, "efficiency_of_an_ideal_solar_cell_0.5_μm_thick_by_direct_absorption_percent": 0.5}, "structure": {"cell": {"a": 7.317, "b": 7.338, "c": 10.212, "beta": 91.02}, "sites": [["Sb", "2a", 0, 0, 0], ["Sb", "2b", 0.5, 0, 0], ["Sb", "2c", 0, 0, 0.5], ["Sb", "2e", 0.2362, 0.25, 0.2757], ["Sb", "2e", 0.247, 0.25, 0.7475], ["Sb", "2e", 0.7386, 0.25, 0.7467], ["O", "2e", 0.0224, 0.25, 0.4199], ["O", "2e", 0.0519, 0.25, 0.1334], ["O", "2e", 0.4931, 0.25, 0.6842], ["O", "2e", 0.5047, 0.25, 0.0685], ["O", "2e", 0.9909, 0.25, 0.8336], ["O", "4f", 0.1853, 0.0534, 0.6287], ["O", "4f", 0.1917, 0.5486, 0.3689], ["O", "4f", 0.2862, 0.0586, 0.8848], ["O", "4f", 0.3017, 0.55, 0.1265]], "relaxed_in": "r²SCAN", "starting_structure": "a calculated one from the Materials Project"}, "ground_state": {"method": "r²SCAN", "program": "dft", "energy_above_hull_meV_per_atom": 56, "magnetic_order": "none"}, "notes_on_the_results": {"notes": ["Every transition is moved up by 0.73 eV, which makes the least direct gap 2.93 eV, as in HSE06. The band gap in HSE06 is 2.85 eV, and without phonons nothing is absorbed between the two.", "The transition across r²SCAN's least direct gap, at Γ, is forbidden or nearly so: its Kane energy 2|p|²/m is under 0.01 eV. The first transition at that point whose mean Kane energy is 1 eV or more lies 1.21 eV higher.", "Direct absorption that is under 1 per μm, but can still matter in a thick piece, begins at the least direct gap of 2.93 eV.", "Some polarisation reaches 1 per μm at 3.70 eV, and at 4.12 eV all of them do, a spread of 0.42 eV. The first polarisation lies nearly perpendicular to the bc plane and the last nearly perpendicular to the ab plane, 74° apart.", "Up to 10 eV, the mean ε₂, smoothed by 0.1 eV, has peaks of 4.3 at 6.2 eV and 5.0 at 7.7 eV.", "Sunlight (AM1.5G) offers 2.7 mA/cm² above the band gap of 2.85 eV, of which a film 500 nm thick on a mirror, with no reflection at its front, absorbs 0.2 by direct transitions. With only the radiative loss of a perfect absorber with that gap, a film's efficiency would be 0.5%."]}, "run_times": {"this_property": ["HSE06 single point with band energies (38 atoms, 24 k-points, bands at 4 k-points): 84 s on 32 vCPUs (Intel Xeon).", "r²SCAN single point with independent-particle optics (38 atoms, 36 k-points, 18-point k-mesh for the optics, 284 bands, k·p interpolation between the k-points): 37 s on 16 vCPUs (Intel Xeon).", "r²SCAN single point with independent-particle optics (38 atoms, 36 k-points, 1 k-point for the optics, 55 empty bands): 33 s on 16 vCPUs (Intel Xeon).", "Together these used 63 vCPU-minutes."]}}